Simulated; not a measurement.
{"formula": "InGa2Sb3", "space_group": "Cc", "property": "point defect", "of": {"defect": "Ga on In's site"}, "method": {"name": "r²SCAN+rVV10 supercell at one k-point, searched from several starting structures in PBEsol, corrected for its size, and set against HSE06's band edges", "program": "VASP 6.6.1, with our DFT code for the band edges and the permittivity, and pydefect 0.10.1 for the correction", "known_error": "This sort of defect wasn't checked systematically, but donors' levels deeper than 0.1 eV were 0.4 eV from measured ones on average, and anion vacancies' 0.6 eV; formation energies were 0.5 eV off for Schottky and Frenkel pairs, nearly all in halides, and a like calculation of neutral oxygen vacancies was 0.8 eV off."}, "notes": ["An electron that might trap itself beside it wasn't sought. Only the nearest neighbours are listed, so longer bonds may be left out.", "The remaining notes are on the crystal's structure and ground state.", "The ground state's two gaps alone don't show whether spin–orbit coupling has inverted the bands.", "With spin–orbit coupling a gap in r²SCAN+rVV10 is usually too narrow, unless the bands are inverted, so it needn't be nearer the real one than the gap without."], "caution": "Some of these results are doubtful; see the notes after them.", "structure": {"cell": {"a": 7.64, "b": 13.249, "c": 7.629, "beta": 109.3}, "sites": [["In", "4a", 0, 0.0855, 0], ["Ga", "4a", 0.0002, 0.4168, -0.0002], ["Ga", "4a", 0.4995, 0.246, 0.9993], ["Sb", "4a", 0.3652, 0.4079, 0.1119], ["Sb", "4a", 0.3684, 0.2412, 0.6294], ["Sb", "4a", 0.3898, 0.0817, 0.1312]], "relaxed_in": "r²SCAN+rVV10", "starting_structure": "a calculated one from the Alexandria database"}, "values": {"host_band_gap_eV": 0.64, "stable_charges": [0], "transition_levels": [], "formation_energy_with_fermi_level_at_valence_band_top_eV": {"0": 0.02}, "formation_energy_with_fermi_level_in_mid_gap_eV": 0.02, "growth_for_these_energies": {"favours_the_defect": "most", "chemical_potentials_from_elements_at_0_K_eV": {"Ga": -0.41, "In": -0.4}, "in_equilibrium_with": ["the phases into which the crystal would decompose, in its place", "solid GaSb from the Materials Project", "solid InSb from the Materials Project"]}}, "ground_state": {"method": "r²SCAN+rVV10", "program": "our DFT code", "energy_above_hull_meV_per_atom": 7, "magnetic_order": "none"}, "notes_on_the_results": {"notes": ["Charges from +2 to −2 were calculated, in a supercell of 48 atoms whose images lie 11.7 Å apart. There, at one mean-value k-point, away from Γ, VASP relaxed 13 defect structures with PBEsol, and then, with r²SCAN+rVV10, the best at each charge that the defect held. A relaxation stops, often at its first step in the second functional, once it is predicted to gain under 4 meV more in the first or 8 meV in the second, and that gain is counted. One that runs out of steps may have up to 50 meV left. The size correction (after Kumagai and Oba) uses a static permittivity of 14.4 to 15.1 by axis, from our DFT code's perturbation theory with r²SCAN. That functional gives this crystal a direct gap of only 0.32 eV, so the permittivity is a rough one, from a coarse k-mesh that avoids the points of high symmetry.", "Aligned by the mean electrostatic potential, HSE06's valence-band top lies 0.14 eV below r²SCAN+rVV10's, and its conduction-band bottom 0.20 eV above r²SCAN+rVV10's, whose gap is 0.31 eV with the supercell's settings. These values leave out spin–orbit coupling, which narrows the ground state's gap by 0.22 eV. Unless it is said below, a deep level stays put while those edges move, so its depth changes by that edge's shift.", "The defect is neutral at every Fermi level, with no level in the gap.", "At a charge of 0, it has 4 Sb at 2.66 to 2.69 Å, where In had 4 Sb at 2.81 Å.", "These energies put the crystal 7 meV per atom above its competing phases of other formulas, which is within the functional's error, so it is taken as level with them, which narrows the chemical potentials' range or fixes them.", "The remaining notes are on the crystal's structure and ground state.", "In r²SCAN+rVV10, a gap as narrow as this crystal's is often half the real one, or less."]}, "run_times": {"this_property": ["Our DFT code, r²SCAN single point, 2 runs (12 atoms): 6 s (3×3×3 k-mesh) and 38 s (5×5×5 k-mesh) on 4 vCPUs.", "Our DFT code, r²SCAN single point with band energies, 4 runs (12 atoms, 4×4×4 k-mesh): from 13 s (bands at 4 k-points) to 68 s (bands at 94 k-points) on 4 vCPUs, summing to 1.9 min.", "Our DFT code, HSE06 single point with band energies (12 atoms, 36 k-points, bands at 1 k-point): 3.6 min on 16 vCPUs (Intel Xeon).", "Our DFT code, r²SCAN DFPT permittivity and Born charges with their ground state (12 atoms, 3×3×3 k-mesh): 8.5 min on 4 vCPUs (AMD EPYC 9R45).", "Our DFT code, r²SCAN DFPT Γ-point phonons with their ground state (12 atoms, 3×3×3 k-mesh): 3.0 min on one H100 GPU.", "pydefect, finite-size charge corrections, 11 runs: 2 to 3 s each on 4 vCPUs (AMD EPYC), summing to 26 s.", "Its runs, timed or not, include those on the perfect crystal, and any on an element, but not those behind its hull of competing phases."]}}